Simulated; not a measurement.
{"formula": "NaLi3SiO4", "space_group": "I4_1/a", "property": "point defect", "of": {"defect": "Mg on Na's site"}, "method": {"name": "HSE06 supercell at one k-point, with the atoms held where r²SCAN left them after a search in PBEsol, and corrected for its size", "program": "VASP 6.6.1, with our DFT code for the band gap and the permittivities, and pydefect 0.10.1 for the correction"}, "notes": ["Charges from +1 to −1 were calculated, in a supercell of 72 atoms whose images lie 9.9 Å apart. There, at one mean-value k-point, away from Γ, VASP relaxed eleven defect structures with PBEsol, and then, with r²SCAN, the best at each charge that the defect held. A relaxation stops, often at its first step in the second functional, once it is predicted to gain under 4 meV more in the first or 8 meV in the second, and that gain is counted. One that runs out of steps may have up to 50 meV left. The size correction (after Kumagai and Oba) uses a static permittivity of 7.4 to 8.1 by axis.", "Only the nearest neighbours are listed, so longer bonds may be left out.", "The remaining notes are on the crystal's structure and ground state.", "The gap in r²SCAN is typically 20 to 30% too narrow, by our tests."], "caution": "Some of these results are doubtful; see the notes after them.", "values": {"host_band_gap_eV": 6.47, "stable_charges": [1, 0], "further_charges_may_be_stable": true, "transition_levels": [{"charges": "+1/0", "above_valence_band_eV": 5.75, "below_conduction_band_eV": 0.72}]}, "structure": {"origin_choice": 2, "cell": {"a": 10.731, "c": 12.571}, "sites": [["Na", "16f", 0.2214, 0.0136, 0.4046], ["Li", "16f", 0.0003, 0.385, 0.3212], ["Li", "16f", 0.0201, 0.092, 0.056], ["Li", "16f", 0.03, 0.0895, 0.5632], ["Si", "16f", 0.0383, 0.0691, 0.8054], ["O", "16f", 0.0397, 0.3982, 0.9138], ["O", "16f", 0.0519, 0.4234, 0.7009], ["O", "16f", 0.0829, 0.4235, 0.1834], ["O", "16f", 0.0951, 0.4138, 0.453]], "relaxed_in": "r²SCAN", "starting_structure": "a measured one from the Crystallography Open Database"}, "ground_state": {"method": "r²SCAN", "program": "our DFT code", "energy_above_hull_meV_per_atom": 0, "magnetic_order": "none"}, "notes_on_the_results": {"notes": ["VASP then ran HSE06 on two of the defect's structures and on the perfect cell, with the atoms held. Those are the states that were stable in r²SCAN or might become so, and the hybrid hasn't tested any other charge. The valence-band top is the perfect cell's highest level, moved by r²SCAN's step from its k-point to the true top, and the gap of 6.5 eV is HSE06's by our DFT code.", "As the Fermi level rises through the gap, the defect's charge goes from +1 to 0. (+1/0) lies 5.75 eV above the valence-band top and 0.72 eV below the conduction-band bottom. No negative state was found to be stable in the gap (but no starting structure put a second electron into the first one's distortion).", "Counting from the valence-band top, the study from r²SCAN's energies, in the same gap, has (+1/0) at 5.08 eV. That study's energy at a charge of 0 isn't plain r²SCAN's, whose self-interaction tends to spread a carrier. The trapped electron's energy is taken from its orbital, as calculated in the same structure without that carrier. Not all of that study's levels are settled.", "At a charge of +1, it has 5 O at 2.05 to 2.35 Å and 3 Li at 2.74 to 2.95 Å, where Na had 6 O at 2.41 to 2.74 Å and 3 Li at 2.82 to 2.93 Å (of which 1 O is now 3.11 Å away), and lies 0.4 Å off the site. At a charge of 0, with one unpaired electron and 36% of the atoms' spin on one Mg, it has 4 O at 2.10 to 2.37 Å and 3 Li at 2.77 to 2.81 Å, where Na had 6 O at 2.41 to 2.74 Å and 3 Li at 2.82 to 2.93 Å (of which 2 O are now 3.00 to 3.20 Å away), and lies 0.5 Å off the site.", "With self-interaction taken out, the study in r²SCAN traps an electron 1.39 eV from the conduction-band bottom, at a charge of 0. Methods can differ by half an eV or more on such a carrier, even on one structure.", "HSE06 often makes so wide a gap too narrow, by a few tenths of an eV or, in the widest, by over 2 eV, so levels may lie further from one edge or both than is given, and one just inside the true gap may be missed."], "on_the_method": {"known_error": "Twenty donors' levels were 0.13 eV from measured ones on average, but the eight deeper than 0.1 eV were 0.3 off and the worst 1.2."}}, "run_times": {"this_property": ["Our DFT code, r²SCAN single point (72 atoms, 16 k-points): 7 s on 16 vCPUs (AMD EPYC).", "Our DFT code, HSE06 single point with band energies (72 atoms, 2×2×2 k-mesh, bands at 2 k-points): 4.9 min on 16 vCPUs (AMD EPYC).", "Our DFT code, r²SCAN single point with band energies (72 atoms, 3×3×3 k-mesh, bands at 4 k-points): 11 s on 16 vCPUs (AMD EPYC).", "Our DFT code, r²SCAN DFPT Γ-point phonons, permittivity and Born charges with their ground state (72 atoms, 16 k-points, further k-points of its own for the field's response): 4.5 min on 16 vCPUs (AMD EPYC).", "pydefect, finite-size charge corrections, 16 runs: 2 to 3 s each on 4 vCPUs (AMD EPYC), summing to 46 s.", "Its runs, timed or not, include those on the perfect crystal, and the semilocal search for the defect's structures."]}}